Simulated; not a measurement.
{"reaction": "Ti(OMe)3(OiPr) → TiH(OMe)3 + Me2CO", "what": "β-Hydride elimination from OiPr in isopropoxotrimethoxotitanium, in the gas", "ligands": {"OMe": "methoxo", "OiPr": "isopropoxo"}, "about": "Each species is calculated as one uncharged molecule in vacuum, in its lowest form found, whatever its form in a real solid, liquid or vapour. Molecules are chosen to fill series, and some have never been made.", "series": ["β-Hydride elimination from OiPr in M(OMe)3(OiPr), in the gas", "β-Hydride elimination from X in Ti(OMe)3X, in the gas", "β-Hydride elimination from OiPr in Ti(OiPr)Z3, in the gas"], "method": {"program": "The DFT code, in Gaussian basis sets, with all electrons and scalar relativity (X2C).", "structures": "Shapes, conformers and spins were searched with the learned potential OrbMol-v2. The lowest few of each spin were then relaxed in PBE0-D3(BJ), which also gave the harmonic vibrations. That used x2c-TZVPPall on C and H, and the energies' basis on other atoms.", "energies": "Single points on those structures, each with a search for lower electronic states, in x2c-TZVPPall (quadruple zeta from K on) with added diffuse functions, and with no counterpoise correction. Open shells are unrestricted, and so is a singlet where that lowers it. Each species has the spin that is lowest in ωB97M-V, which is the main method. ωB97M(2) is a double hybrid.", "CCSD(T)": "On restricted Hartree–Fock orbitals, in x2c-TZVPPall, plus MP2's change on going to x2c-QZVPPall with added diffuse functions. Hf to Hg instead have cc-pwCVTZ-PP and cc-pwCVQZ-PP, with core potentials. The valence is correlated, with any shells just under it, and the rest is frozen. It isn't extrapolated to a complete basis.", "thermal_terms": "An ideal gas at 1 bar, of rigid rotors with PBE0-D3(BJ)'s unscaled harmonic vibrations. The entropy of modes under about 100 cm⁻¹ is damped by Grimme's formula. Only one conformer counts, so entropies and free energies of floppy molecules are rough. All the methods share these terms, and the spin–orbit shift.", "charges_and_bond_orders": "Intrinsic charges and spin populations come from the DFT code's own form of intrinsic atomic orbitals, and bond orders are Wiberg–Mayer indices in similar orbitals.", "spin_orbit_coupling": "Only degenerate radicals' first-order lowering is counted, from their PBE0 orbitals, or for a free atom from the DFT code's built-in PBE atom."}, "check_against_measurements": "This kind of step is unchecked, as the check had no such case. On 16 measured enthalpies of reductive elimination (of H2, CH4, SiH4 or a halogen, mostly from groups 13 and 14), ωB97M-V is off by a mean of 11 kJ/mol (3.7%), and passes the marks that were set beforehand.", "check_of_the_search": "Of 139 random reactions that were searched again, with 2.5 times the effort and other random starts, 0 of 263 species and 2 of 32 saddles came out over 4 kJ/mol lower. The largest fall in a barrier was 41 kJ/mol (13%). The reaction enthalpies moved by a mean of 0.1 kJ/mol (0.04%). That leaves out 1 whose repeat hadn't ended.", "products_less_reactants": {"enthalpy_at_298_K_kJ_per_mol": {"ωB97M-V": 190.6, "PBE0-D3(BJ)": 202.0, "r²SCAN-D4": 205.6, "ωB97M(2)": 198.9, "CCSD(T)": 203.1}, "agreement": "The 5 values agree on its sign. They span 15 kJ/mol, or 8% of ωB97M-V's.", "its_parts_kJ_per_mol": {"ωB97M-V electronic energy": 209.4, "spin–orbit shift": 0.0, "PBE0-D3(BJ) zero-point energy": -20.3, "heating to 298 K": 1.5}, "PBE0-D3(BJ)_entropy_at_298_K_J_per_mol_K": 170, "ωB97M-V_Gibbs_energy_at_1_bar_kJ_per_mol": {"298 K": 140, "500 K": 103, "700 K": 67}, "D3(BJ)_dispersion's_part_of_PBE0's_value_kJ_per_mol": 16.1}, "barrier": {"path": "One step, in the reactant's spin, in which a hydrogen moves from the ligand's β carbon to the centre, through a four-membered ring. No other mechanism was searched, and one may be faster.", "search": "It's the lowest found in 40 tries with the learned potential OrbMol-v2, refined in PBE0-D3(BJ). It was followed downhill to both sides in PBE0-D3(BJ) too.", "check_against_measurements": "This reaction counts as unchecked, as the check had too few cases like it. A check on 9 measured activation energies (of β-hydride elimination from alkyls of B, Al and Ga, and of the decay of SiH4, Si2H6 and GeH4) missed its marks, as only 5 gave a saddle in PBE0. With ωB97M-V added for such saddles, 9 of the same cases give one, and ωB97M-V is off by a mean of 10 kJ/mol (6.3%), and most on Si2H6, whose saddle lies under its products. Its changes between like molecules are 83% off, and too few are clear for a verdict.", "notes": ["In enthalpy the saddle lies below the separate products, so parting those takes more than this barrier."], "from_the_separate_reactants_to_the_saddle_without_tunnelling": {"enthalpy_at_298_K_kJ_per_mol": {"ωB97M-V": 179.9, "PBE0-D3(BJ)": 190.7, "r²SCAN-D4": 183.3, "ωB97M(2)": 186.6, "CCSD(T)": 188.7}, "agreement": "The 5 values agree on its sign. They span 11 kJ/mol, or 6% of ωB97M-V's.", "its_parts_kJ_per_mol": {"ωB97M-V electronic energy": 196.6, "spin–orbit shift": 0.0, "PBE0-D3(BJ) zero-point energy": -14.9, "heating to 298 K": -1.8}, "PBE0-D3(BJ)_entropy_at_298_K_J_per_mol_K": -22, "ωB97M-V_Gibbs_energy_at_1_bar_kJ_per_mol": {"298 K": 187, "500 K": 187, "700 K": 187}, "D3(BJ)_dispersion's_part_of_PBE0's_value_kJ_per_mol": -3.3}, "saddle_in_PBE0-D3(BJ)": {"imaginary_wavenumber_cm⁻¹": 110, "breaking": [{"bond": "C–H", "length_Å": 2.15, "order": 0.09}, {"bond": "Ti–O", "length_Å": 2.339, "order": 0.19}], "forming": [{"bond": "Ti–H", "length_Å": 1.744, "order": 0.68}], "moving_hydrogen's_intrinsic_charge_e": -0.34, "centre's_intrinsic_charge_e": 1.38, "atoms_Å": "Ti 0.000 0.000 0.000; C 1.960 -1.767 -1.334; O 1.305 -0.565 -1.080; H 2.878 -1.834 -0.741; H 2.231 -1.822 -2.393; H 1.324 -2.625 -1.090; C -1.499 2.520 -0.808; O -0.510 1.547 -0.751; H -1.039 3.509 -0.907; H -2.118 2.509 0.095; H -2.145 2.360 -1.677; C -2.213 -2.030 0.532; O -0.984 -1.492 0.168; H -2.743 -1.364 1.220; H -2.839 -2.191 -0.351; H -2.064 -2.997 1.023; C 0.125 2.184 2.911; C -0.514 0.857 2.637; C -0.281 -0.237 3.634; O -1.362 0.735 1.753; H 1.167 2.069 3.205; H 0.045 2.831 2.041; H -0.412 2.645 3.748; H 1.082 0.203 1.353; H -0.626 -1.189 3.239; H -0.858 0.006 4.533; H 0.768 -0.299 3.917"}}, "rates": {"method": "Transition-state theory for this one path, with no tunnelling or recrossing. It's capped where the step or its reverse would outrun the collisions of hard spheres 5 Å across. It's the forward rate alone, in the high-pressure limit, so a small molecule at a reactor's pressure can be far slower, and a surface far faster. The rates aren't checked against measurements, and an error of 10 kJ/mol changes one 8-fold at 300 °C. The methods share their entropies, whose error can be tenfold too, and isn't in the spread.", "200 °C": {"log10_of_the_rate_per_s": {"ωB97M-V": -7.7, "PBE0-D3(BJ)": -8.9, "r²SCAN-D4": -8.1, "ωB97M(2)": -8.4, "CCSD(T)": -8.7}, "spread_across_methods_in_powers_of_ten": 1.2, "in_ωB97M-V": {"set_by": "the saddle", "ΔH_kJ_per_mol": 180, "log10_of_the_prefactor_of_exp(−ΔH/RT)_per_s": 12.2}}, "300 °C": {"log10_of_the_rate_per_s": {"ωB97M-V": -4.0, "PBE0-D3(BJ)": -5.0, "r²SCAN-D4": -4.3, "ωB97M(2)": -4.6, "CCSD(T)": -4.8}, "spread_across_methods_in_powers_of_ten": 1.0, "in_ωB97M-V": {"set_by": "the saddle", "ΔH_kJ_per_mol": 180, "log10_of_the_prefactor_of_exp(−ΔH/RT)_per_s": 12.4}}, "400 °C": {"log10_of_the_rate_per_s": {"ωB97M-V": -1.4, "PBE0-D3(BJ)": -2.2, "r²SCAN-D4": -1.7, "ωB97M(2)": -1.9, "CCSD(T)": -2.1}, "spread_across_methods_in_powers_of_ten": 0.8, "in_ωB97M-V": {"set_by": "the saddle", "ΔH_kJ_per_mol": 180, "log10_of_the_prefactor_of_exp(−ΔH/RT)_per_s": 12.6}}}, "species": [{"species": "Ti(OMe)3(OiPr)", "name": "isopropoxotrimethoxotitanium", "formula": "C6H16O4Ti", "spin": "singlet", "starts_relaxed": {"by the learned potential": 40, "by DFT, until clearly higher": 3}, "in_PBE0-D3(BJ)": {"bonds_to_the_centre": [{"ligand": "OMe", "count": 3, "distances_Å": {"Ti–O": 1.795}, "bond_order": 0.95, "relaxed_force_constant_N_per_m": 335, "ligand's_intrinsic_charge_e": -0.38}, {"ligand": "OiPr", "count": 1, "distances_Å": {"Ti–O": 1.792}, "bond_order": 0.97, "relaxed_force_constant_N_per_m": 350, "ligand's_intrinsic_charge_e": -0.37}], "angles_degrees": {"O–Ti–O": [109, 110]}, "centre's_charge_e": {"intrinsic": 1.5, "Bader": 2.32}, "dipole_moment_D": 0.32, "highest_filled_level_eV": -7.59, "orbital_gap_eV": 7.05, "zero_point_energy_kJ_per_mol": 585.3, "entropy_at_298_K_J_per_mol_K": 580, "strongest_harmonic_infrared_bands_[cm⁻¹,km/mol]": [[645, 373], [1166, 280], [1170, 428], [1191, 928], [3004, 312]], "atoms_Å": "Ti 0.000 0.000 0.000; C 2.939 0.349 -0.631; O 1.778 -0.217 -0.115; H 3.585 -0.431 -1.045; H 3.495 0.869 0.157; H 2.715 1.071 -1.424; C -1.313 1.203 -2.468; O -0.559 1.094 -1.304; H -0.680 1.525 -3.300; H -2.107 1.945 -2.336; H -1.775 0.246 -2.737; C -1.697 -2.480 0.443; O -0.797 -1.597 -0.145; H -2.184 -2.032 1.316; H -2.473 -2.763 -0.276; H -1.180 -3.390 0.764; C 1.313 1.675 2.935; C 0.026 0.873 2.913; C 0.186 -0.480 3.579; O -0.419 0.711 1.590; H 2.105 1.126 2.421; H 1.174 2.634 2.434; H 1.633 1.864 3.962; H -0.753 1.439 3.441; H -0.749 -1.041 3.536; H 0.472 -0.366 4.627; H 0.962 -1.059 3.072"}}, {"species": "TiH(OMe)3", "name": "hydridotrimethoxotitanium", "formula": "C3H10O3Ti", "spin": "singlet", "starts_relaxed": {"by the learned potential": 32, "by DFT, until clearly higher": 1}, "in_PBE0-D3(BJ)": {"bonds_to_the_centre": [{"ligand": "H", "count": 1, "distances_Å": {"Ti–H": 1.7}, "bond_order": 0.84, "relaxed_force_constant_N_per_m": 171, "ligand's_intrinsic_charge_e": -0.31}, {"ligand": "OMe", "count": 3, "distances_Å": {"Ti–O": 1.771}, "bond_order": 1.03, "relaxed_force_constant_N_per_m": 388, "ligand's_intrinsic_charge_e": -0.34}], "angles_degrees": {"H–Ti–O": [105], "O–Ti–O": [114]}, "centre's_charge_e": {"intrinsic": 1.35, "Bader": 2.19}, "dipole_moment_D": 2.7, "highest_filled_level_eV": -7.74, "orbital_gap_eV": 7.01, "zero_point_energy_kJ_per_mol": 345.5, "entropy_at_298_K_J_per_mol_K": 454, "strongest_harmonic_infrared_bands_[cm⁻¹,km/mol]": [[696, 357], [1208, 1349], [1744, 318], [3015, 270], [3088, 175]], "atoms_Å": "Ti 0.000 0.000 0.000; H -0.875 -1.439 -0.230; C 0.208 0.537 3.047; O -0.182 0.360 1.725; H 0.088 1.584 3.340; H 1.255 0.252 3.191; H -0.414 -0.078 3.703; C -1.522 2.304 -1.411; O -0.788 1.175 -1.065; H -0.889 3.020 -1.943; H -2.351 2.022 -2.066; H -1.933 2.793 -0.522; C 2.817 -0.372 -1.242; O 1.656 -0.406 -0.479; H 2.678 0.231 -2.144; H 3.640 0.053 -0.660; H 3.095 -1.387 -1.541"}}, {"species": "Me2CO", "name": "acetone", "formula": "C3H6O", "smiles": "CC(C)=O", "spin": "singlet"}], "run_times": ["search over shapes, conformers and spins, with the learned potential OrbMol-v2, 3 runs (10 to 27 atoms): 17 to 280 s each on 4 vCPUs (AMD EPYC, Intel Xeon).", "PBE0-D3(BJ) relaxations and vibrations, in the DFT code (27 atoms): 482 s on 16 vCPUs (AMD EPYC).", "single points in four functionals, with PBE0's charges and bond orders, in the DFT code, 2 runs (27 atoms): 164 to 188 s each on 16 vCPUs (AMD EPYC).", "PBE0-D3(BJ) relaxations and vibrations, in the DFT code (17 atoms): 99 s on 8 vCPUs (AMD EPYC).", "single points in four functionals, with PBE0's charges and bond orders, in the DFT code (17 atoms): 61 s on 8 vCPUs (AMD EPYC).", "PBE0-D3(BJ) relaxations and vibrations, in the DFT code (10 atoms): 15 s on 4 vCPUs (AMD EPYC).", "single points in four functionals, with PBE0's charges and bond orders, in the DFT code (10 atoms): 29 s on 4 vCPUs (AMD EPYC).", "CCSD(T) in a triple-zeta basis, and MP2 in a quadruple-zeta one, in the DFT code, 2 runs (27 atoms): 44 to 47 s each on one H200.", "CCSD(T) in a triple-zeta basis, and MP2 in a quadruple-zeta one, in the DFT code (17 atoms): 211 s on 16 vCPUs (AMD EPYC).", "CCSD(T) in a triple-zeta basis, and MP2 in a quadruple-zeta one, in the DFT code (10 atoms): 11 s on 8 vCPUs (AMD EPYC).", "search for the saddle point, with the learned potential OrbMol-v2 (27 atoms): 444 s on 4 vCPUs (Intel Xeon).", "PBE0-D3(BJ) saddle search and vibrations, in the DFT code (27 atoms): 714 s on 16 vCPUs (AMD EPYC)."]}